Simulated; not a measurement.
{"material": "amorphous Al₀.₇Nb₀.₃O₁.₈ on 4H-SiC", "family": "amorphous insulators on GaN and silicon carbide", "design": {"channel": "4H-SiC", "host": "Al", "guest": "Nb", "share": 0.3, "nitrogen": 0}, "what": "one periodic stack of amorphous Al₀.₇Nb₀.₃O₁.₈ and 4H-SiC(0001), with two interfaces", "formula": "Al28Nb12C120H24O84Si120", "method": "Quenched from the melt with the learned potential PET-MAD, and partly relaxed in r²SCAN with the channel's inner planes held. The barriers use this stack's line-up, HSE06 edges for the channel, and dielectric-dependent PBE0 edges for the vibrating glass. The channel is two mirrored halves, whose backs are capped with hydrogen and face each other across a gap.", "check_against_measurements": {"summary": "Barriers for holes were compared with 18 photoemission values from three groups, mostly of simple oxides on GaN. A change of insulator within one group's values was 0.63 eV off, against 1.03 eV for predicting no change, but among the metal oxides alone it was hardly better than predicting no change. Barriers for electrons failed the same check (1.6 eV off, no better than no change), and oxynitrides, the interface's own dipole and the other properties are unchecked.", "properties": {"barrier for holes": {"bar": "missed, with an error in a change of 0.63 eV, where 0.5 was allowed and predicting no change gives 1.03", "least_change_taken_as_resolved": "0.65 eV"}}, "failed": {"barrier for electrons": "an error in a change of 1.63 eV, against a bar of 0.50 and 1.60 for predicting no change"}}, "known_limit": "Against 12 measured cases on GaN and SiC, ten of this method's conduction edges were within about 0.8 eV, as often high as low. MgO's was about 3 eV too low, and that of an oxide of Al and Ti 1.5 eV too high. So a change in the barrier for electrons between insulators was no better than predicting none.", "caveats": ["By our own rule, a cell is partly crystallised if its cations' strongest Bragg peak is over half a perfect crystal's. Glassy ones have 0.15 to 0.4 of it, and some lie between.", "The hybrid's gaps of these glasses can miss those of real films by about 2 eV either way. Silica's is 9.9 eV against a measured 8.9 (Afanas'ev and Stesmans, 2000), and MgO's barriers on GaN are 2.3 eV for holes and 0.1 for electrons, against a measured 1.2 and 2.8 (Supardan and colleagues, 2019)."], "against_photoemission": "This very pair wasn't compared. In the check's Al₂O₃ on 4H-SiC, the insulator's conduction edge over the channel's valence edge is 0.82 eV below one group's measured value, and the barrier for holes is 0.71 eV above one group's measured value. This design may miss by another amount.", "quench_ps": 13.8, "partly_crystallised": false, "strongest_bragg_peak_of_the_cations": 0.222, "barriers_ev": {"electrons": 0.409, "holes": 2.445}, "r2scan_gap_at_one_k_point_ev": 2.372, "largest_force_left_ev_angstrom": 0.076, "structure_from_learned_potential": {"lattice_angstrom": [[9.228, 5.328, 0.0], [-9.228, 5.328, 0.0], [0.0, 0.0, 45.969]], "sites_fractional": [["Si", 0.0071, 0.5118, 0.5982], ["Si", 0.1728, 0.8385, 0.5958], ["Si", 0.0024, 0.9982, 0.5965], ["Si", 0.1625, 0.3299, 0.595], ["Si", 0.3355, 0.6618, 0.5981], ["Si", 0.3352, 0.1735, 0.596], ["Si", 0.5033, 0.5019, 0.5947], ["Si", 0.6744, 0.8364, 0.5955], ["Si", 0.5004, 0.9983, 0.597], ["Si", 0.674, 0.3367, 0.5955], ["Si", 0.8282, 0.6597, 0.5976], ["Si", 0.8385, 0.1686, 0.5956], ["C", 0.174, 0.6719, 0.583], ["C", 0.3384, 0.006, 0.5828], ["C", 0.1662, 0.1653, 0.5819], ["C", 0.3329, 0.4959, 0.5825], ["C", 0.502, 0.833, 0.5838], ["C", 0.505, 0.3355, 0.5824], ["C", 0.6683, 0.667, 0.5815], ["C", 0.8396, 0.0034, 0.5821], ["C", 0.6672, 0.1652, 0.5829], ["C", 0.8373, 0.5019, 0.5825], ["C", 0.9989, 0.8291, 0.5838], ["C", 0.0013, 0.3396, 0.5828], ["Si", 0.1679, 0.6674, 0.5419], ["Si", 0.3346, 0.0011, 0.5415], ["Si", 0.1662, 0.1661, 0.5411], ["Si", 0.333, 0.4994, 0.5414], ["Si", 0.4998, 0.8332, 0.542], ["Si", 0.5009, 0.3336, 0.5413], ["Si", 0.6672, 0.6666, 0.5411], ["Si", 0.8347, 0.0007, 0.5413], ["Si", 0.6663, 0.166, 0.5415], ["Si", 0.8343, 0.5007, 0.5416], ["Si", 0.9991, 0.8319, 0.542], ["Si", 0.0001, 0.335, 0.5416], ["C", 0.1667, 0.5, 0.5278], ["C", 0.3333, 0.8333, 0.5278], ["C", 0.1667, 1.0, 0.5278], ["C", 0.3333, 0.3333, 0.5278], ["C", 0.5, 0.6667, 0.5278], ["C", 0.5, 0.1667, 0.5278], ["C", 0.6667, 0.5, 0.5278], ["C", 0.8333, 0.8333, 0.5278], ["C", 0.6667, 1.0, 0.5278], ["C", 0.8333, 0.3333, 0.5278], ["C", 0.0, 0.6667, 0.5278], ["C", 0.0, 0.1667, 0.5278], ["Si", 0.1667, 0.5, 0.4866], ["Si", 0.3333, 0.8333, 0.4866], ["Si", 0.1667, 1.0, 0.4866], ["Si", 0.3333, 0.3333, 0.4866], ["Si", 0.5, 0.6667, 0.4866], ["Si", 0.5, 0.1667, 0.4866], ["Si", 0.6667, 0.5, 0.4866], ["Si", 0.8333, 0.8333, 0.4866], ["Si", 0.6667, 1.0, 0.4866], ["Si", 0.8333, 0.3333, 0.4866], ["Si", 0.0, 0.6667, 0.4866], ["Si", 0.0, 0.1667, 0.4866], ["C", 0.1667, 0.6667, 0.4729], ["C", 0.3333, 0.0, 0.4729], ["C", 0.1667, 0.1667, 0.4729], ["C", 0.3333, 0.5, 0.4729], ["C", 0.5, 0.8333, 0.4729], ["C", 0.5, 0.3333, 0.4729], ["C", 0.6667, 0.6667, 0.4729], ["C", 0.8333, 0.0, 0.4729], ["C", 0.6667, 0.1667, 0.4729], ["C", 0.8333, 0.5, 0.4729], ["C", 0.0, 0.8333, 0.4729], ["C", 0.0, 0.3333, 0.4729], ["Si", 0.1667, 0.6667, 0.4318], ["Si", 0.3333, 0.0, 0.4318], ["Si", 0.1667, 0.1667, 0.4318], ["Si", 0.3333, 0.5, 0.4318], ["Si", 0.5, 0.8333, 0.4318], ["Si", 0.5, 0.3333, 0.4318], ["Si", 0.6667, 0.6667, 0.4318], ["Si", 0.8333, 0.0, 0.4318], ["Si", 0.6667, 0.1667, 0.4318], ["Si", 0.8333, 0.5, 0.4318], ["Si", 0.0, 0.8333, 0.4318], ["Si", 0.0, 0.3333, 0.4318], ["C", 1.0, 0.5, 0.4182], ["C", 0.1667, 0.8333, 0.4182], ["C", 0.0, 0.0, 0.4182], ["C", 0.1667, 0.3333, 0.4182], ["C", 0.3333, 0.6667, 0.4182], ["C", 0.3333, 0.1667, 0.4182], ["C", 0.5, 0.5, 0.4182], ["C", 0.6667, 0.8333, 0.4182], ["C", 0.5, 1.0, 0.4182], ["C", 0.6667, 0.3333, 0.4182], ["C", 0.8333, 0.6667, 0.4182], ["C", 0.8333, 0.1667, 0.4182], ["Si", 1.0, 0.5, 0.3771], ["Si", 0.1667, 0.8333, 0.3771], ["Si", 0.0, 0.0, 0.3771], ["Si", 0.1667, 0.3333, 0.3771], ["Si", 0.3333, 0.6667, 0.3771], ["Si", 0.3333, 0.1667, 0.3771], ["Si", 0.5, 0.5, 0.3771], ["Si", 0.6667, 0.8333, 0.3771], ["Si", 0.5, 1.0, 0.3771], ["Si", 0.6667, 0.3333, 0.3771], ["Si", 0.8333, 0.6667, 0.3771], ["Si", 0.8333, 0.1667, 0.3771], ["C", 0.1667, 0.6667, 0.3633], ["C", 0.3333, 0.0, 0.3633], ["C", 0.1667, 0.1667, 0.3633], ["C", 0.3333, 0.5, 0.3633], ["C", 0.5, 0.8333, 0.3633], ["C", 0.5, 0.3333, 0.3633], ["C", 0.6667, 0.6667, 0.3633], ["C", 0.8333, 0.0, 0.3633], ["C", 0.6667, 0.1667, 0.3633], ["C", 0.8333, 0.5, 0.3633], ["C", 0.0, 0.8333, 0.3633], ["C", 0.0, 0.3333, 0.3633], ["H", 0.1667, 0.6667, 0.3401], ["H", 0.3333, 0.0, 0.3401], ["H", 0.1667, 0.1667, 0.3401], ["H", 0.3333, 0.5, 0.3401], ["H", 0.5, 0.8333, 0.3401], ["H", 0.5, 0.3333, 0.3401], ["H", 0.6667, 0.6667, 0.3401], ["H", 0.8333, 0.0, 0.3401], ["H", 0.6667, 0.1667, 0.3401], ["H", 0.8333, 0.5, 0.3401], ["H", 0.0, 0.8333, 0.3401], ["H", 0.0, 0.3333, 0.3401], ["Si", 0.9991, 0.5104, 0.9994], ["Si", 0.1654, 0.8398, 0.9995], ["Si", 0.9998, 0.0072, 0.0006], ["Si", 0.1629, 0.3356, 0.9992], ["Si", 0.3303, 0.6665, 0.999], ["Si", 0.3315, 0.1688, 0.0006], ["Si", 0.4932, 0.4996, 0.9982], ["Si", 0.6666, 0.8338, 0.0004], ["Si", 0.5005, 0.0018, 0.9997], ["Si", 0.6671, 0.3363, 0.0], ["Si", 0.8346, 0.674, 0.0008], ["Si", 0.8325, 0.1697, 0.0004], ["C", 0.1668, 0.673, 0.0131], ["C", 0.3333, 0.0024, 0.0134], ["C", 0.1659, 0.1716, 0.014], ["C", 0.3291, 0.4999, 0.0137], ["C", 0.4986, 0.8334, 0.0128], ["C", 0.499, 0.3359, 0.0128], ["C", 0.6633, 0.6655, 0.0133], ["C", 0.8324, 0.0034, 0.0139], ["C", 0.667, 0.1688, 0.0142], ["C", 0.8324, 0.5051, 0.0137], ["C", 0.0008, 0.8405, 0.0142], ["C", 0.9984, 0.3391, 0.0124], ["Si", 0.1668, 0.6679, 0.0544], ["Si", 0.3333, 0.0001, 0.0546], ["Si", 0.1667, 0.1678, 0.0549], ["Si", 0.3325, 0.4997, 0.0545], ["Si", 0.4996, 0.833, 0.0543], ["Si", 0.4998, 0.334, 0.0543], ["Si", 0.6655, 0.6658, 0.0545], ["Si", 0.833, 0.0005, 0.0549], ["Si", 0.6668, 0.1668, 0.0549], ["Si", 0.8332, 0.5008, 0.0547], ["Si", 0.0004, 0.8347, 0.0549], ["Si", 0.9999, 0.3348, 0.0543], ["C", 0.1667, 0.5, 0.0683], ["C", 0.3333, 0.8333, 0.0683], ["C", 0.1667, 1.0, 0.0683], ["C", 0.3333, 0.3333, 0.0683], ["C", 0.5, 0.6667, 0.0683], ["C", 0.5, 0.1667, 0.0683], ["C", 0.6667, 0.5, 0.0683], ["C", 0.8333, 0.8333, 0.0683], ["C", 0.6667, 1.0, 0.0683], ["C", 0.8333, 0.3333, 0.0683], ["C", 0.0, 0.6667, 0.0683], ["C", 0.0, 0.1667, 0.0683], ["Si", 0.1667, 0.5, 0.1095], ["Si", 0.3333, 0.8333, 0.1095], ["Si", 0.1667, 1.0, 0.1095], ["Si", 0.3333, 0.3333, 0.1095], ["Si", 0.5, 0.6667, 0.1095], ["Si", 0.5, 0.1667, 0.1095], ["Si", 0.6667, 0.5, 0.1095], ["Si", 0.8333, 0.8333, 0.1095], ["Si", 0.6667, 1.0, 0.1095], ["Si", 0.8333, 0.3333, 0.1095], ["Si", 0.0, 0.6667, 0.1095], ["Si", 0.0, 0.1667, 0.1095], ["C", 0.1667, 0.6667, 0.1233], ["C", 0.3333, 0.0, 0.1233], ["C", 0.1667, 0.1667, 0.1233], ["C", 0.3333, 0.5, 0.1233], ["C", 0.5, 0.8333, 0.1233], ["C", 0.5, 0.3333, 0.1233], ["C", 0.6667, 0.6667, 0.1233], ["C", 0.8333, 0.0, 0.1233], ["C", 0.6667, 0.1667, 0.1233], ["C", 0.8333, 0.5, 0.1233], ["C", 0.0, 0.8333, 0.1233], ["C", 0.0, 0.3333, 0.1233], ["Si", 0.1667, 0.6667, 0.1643], ["Si", 0.3333, 0.0, 0.1643], ["Si", 0.1667, 0.1667, 0.1643], ["Si", 0.3333, 0.5, 0.1643], ["Si", 0.5, 0.8333, 0.1643], ["Si", 0.5, 0.3333, 0.1643], ["Si", 0.6667, 0.6667, 0.1643], ["Si", 0.8333, 0.0, 0.1643], ["Si", 0.6667, 0.1667, 0.1643], ["Si", 0.8333, 0.5, 0.1643], ["Si", 0.0, 0.8333, 0.1643], ["Si", 0.0, 0.3333, 0.1643], ["C", 1.0, 0.5, 0.1779], ["C", 0.1667, 0.8333, 0.1779], ["C", 0.0, 0.0, 0.1779], ["C", 0.1667, 0.3333, 0.1779], ["C", 0.3333, 0.6667, 0.1779], ["C", 0.3333, 0.1667, 0.1779], ["C", 0.5, 0.5, 0.1779], ["C", 0.6667, 0.8333, 0.1779], ["C", 0.5, 1.0, 0.1779], ["C", 0.6667, 0.3333, 0.1779], ["C", 0.8333, 0.6667, 0.1779], ["C", 0.8333, 0.1667, 0.1779], ["Si", 1.0, 0.5, 0.2191], ["Si", 0.1667, 0.8333, 0.2191], ["Si", 0.0, 0.0, 0.2191], ["Si", 0.1667, 0.3333, 0.2191], ["Si", 0.3333, 0.6667, 0.2191], ["Si", 0.3333, 0.1667, 0.2191], ["Si", 0.5, 0.5, 0.2191], ["Si", 0.6667, 0.8333, 0.2191], ["Si", 0.5, 1.0, 0.2191], ["Si", 0.6667, 0.3333, 0.2191], ["Si", 0.8333, 0.6667, 0.2191], ["Si", 0.8333, 0.1667, 0.2191], ["C", 0.1667, 0.6667, 0.2328], ["C", 0.3333, 0.0, 0.2328], ["C", 0.1667, 0.1667, 0.2328], ["C", 0.3333, 0.5, 0.2328], ["C", 0.5, 0.8333, 0.2328], ["C", 0.5, 0.3333, 0.2328], ["C", 0.6667, 0.6667, 0.2328], ["C", 0.8333, 0.0, 0.2328], ["C", 0.6667, 0.1667, 0.2328], ["C", 0.8333, 0.5, 0.2328], ["C", 0.0, 0.8333, 0.2328], ["C", 0.0, 0.3333, 0.2328], ["H", 0.1667, 0.6667, 0.2561], ["H", 0.3333, 0.0, 0.2561], ["H", 0.1667, 0.1667, 0.2561], ["H", 0.3333, 0.5, 0.2561], ["H", 0.5, 0.8333, 0.2561], ["H", 0.5, 0.3333, 0.2561], ["H", 0.6667, 0.6667, 0.2561], ["H", 0.8333, 0.0, 0.2561], ["H", 0.6667, 0.1667, 0.2561], ["H", 0.8333, 0.5, 0.2561], ["H", 0.0, 0.8333, 0.2561], ["H", 0.0, 0.3333, 0.2561], ["O", 0.2, 0.1321, 0.8205], ["Nb", 0.0015, 0.6687, 0.9344], ["O", 0.9301, 0.2237, 0.6899], ["O", 0.2361, 0.6393, 0.8629], ["Al", 0.3455, 0.4648, 0.8761], ["Nb", 0.6208, 0.2376, 0.8072], ["O", 0.3337, 0.0468, 0.6753], ["O", 0.465, 0.6103, 0.8536], ["O", 0.656, 0.31, 0.7249], ["O", 0.0157, 0.5443, 0.6325], ["O", 0.4696, 0.8909, 0.8811], ["Al", 0.5884, 0.5438, 0.7807], ["O", 0.2339, 0.9174, 0.7961], ["Al", 0.2009, 0.1511, 0.7239], ["Al", 0.6275, 0.0411, 0.7655], ["O", 0.4724, 0.966, 0.7037], ["O", 0.6894, 0.3336, 0.6315], ["O", 0.6374, 0.6928, 0.9121], ["O", 0.0204, 0.6513, 0.8276], ["O", 0.1221, 0.1506, 0.9144], ["Al", 0.1957, 0.738, 0.8364], ["O", 0.3111, 0.1548, 0.9651], ["O", 0.3204, 0.0434, 0.9102], ["O", 0.3354, 0.6403, 0.6323], ["O", 0.5307, 0.7016, 0.673], ["Al", 0.4179, 0.3492, 0.6542], ["O", 0.1926, 0.7515, 0.9126], ["Nb", 0.6644, 0.5477, 0.8882], ["Al", 0.0628, 0.6083, 0.6692], ["Al", 0.5262, 0.3051, 0.7498], ["Al", 0.4078, 0.7194, 0.7876], ["O", 0.0165, 0.9914, 0.6323], ["O", 0.7583, 0.1301, 0.7389], ["O", 0.9852, 0.5049, 0.905], ["O", 0.3911, 0.6508, 0.7165], ["O", 0.8323, 0.1705, 0.9633], ["O", 0.3184, 0.6449, 0.964], ["Al", 0.5015, 0.1756, 0.6977], ["Al", 0.4536, 0.7737, 0.8538], ["Al", 0.321, 0.9045, 0.8895], ["O", 0.8465, 0.9884, 0.9191], ["O", 0.0031, 0.0286, 0.9648], ["O", 0.3836, 0.1957, 0.7255], ["Al", 0.7637, 0.0538, 0.8363], ["Nb", 0.1862, 0.0331, 0.9354], ["Al", 0.6551, 0.6814, 0.6501], ["O", 0.9762, 0.4078, 0.7411], ["O", 0.4728, 0.1573, 0.8333], ["O", 0.5167, 0.0146, 0.9647], ["O", 0.6472, 0.8662, 0.8379], ["O", 0.6688, 0.1847, 0.6817], ["O", 0.1804, 0.294, 0.7385], ["O", 0.2208, 0.7889, 0.7376], ["O", 0.6746, 0.1942, 0.9136], ["Nb", 0.8184, 0.2866, 0.7137], ["Nb", 0.5761, 0.6464, 0.7127], ["O", 0.1834, 0.321, 0.8611], ["O", 0.8313, 0.1669, 0.6309], ["Al", 0.6853, 0.1724, 0.6452], ["O", 0.0088, 0.8576, 0.922], ["O", 0.5342, 0.3586, 0.7871], ["O", 0.5128, 0.0092, 0.6348], ["O", 0.2512, 0.5734, 0.7724], ["Nb", 0.1065, 0.2954, 0.6706], ["Nb", 0.1258, 0.8488, 0.762], ["O", 0.7668, 0.2023, 0.8545], ["Al", 0.392, 0.9191, 0.6678], ["Nb", 0.7941, 0.8103, 0.9346], ["Nb", 0.1149, 0.3891, 0.7626], ["Al", 0.388, 0.8115, 0.726], ["O", 0.102, 0.9901, 0.7431], ["O", 0.3288, 0.196, 0.6312], ["O", 0.5124, 0.6406, 0.7963], ["O", 0.7876, 0.412, 0.8076], ["O", 0.6747, 0.3248, 0.9651], ["O", 0.6962, 0.8014, 0.7305], ["Al", 0.8799, 0.6038, 0.8051], ["Nb", 0.8142, 0.3119, 0.8886], ["O", 0.4889, 0.86, 0.7609], ["O", 0.7357, 0.6428, 0.8045], ["O", 0.8813, 0.4799, 0.684], ["O", 0.793, 0.6316, 0.6331], ["O", 0.1534, 0.3337, 0.9623], ["O", 0.3229, 0.4123, 0.6757], ["Al", 0.9734, 0.1575, 0.9396], ["O", 0.1345, 0.3059, 0.6305], ["O", 0.9998, 0.5411, 0.964], ["O", 0.4674, 0.4123, 0.8888], ["O", 0.4659, 0.4913, 0.9632], ["O", 0.8538, 0.6977, 0.9656], ["O", 0.7002, 0.6162, 0.6827], ["O", 0.5143, 0.5051, 0.631], ["O", 0.1363, 0.1294, 0.6865], ["Al", 0.1736, 0.5885, 0.8978], ["O", 0.9579, 0.253, 0.9055], ["O", 0.9542, 0.6845, 0.7708], ["O", 0.138, 0.4829, 0.6784], ["O", 0.2395, 0.9045, 0.8552], ["O", 0.6973, 0.834, 0.6298], ["O", 0.0628, 0.2915, 0.798], ["Al", 0.0393, 0.1819, 0.8829], ["O", 0.7323, 0.4202, 0.8748], ["Nb", 0.1342, 0.9627, 0.6606], ["Al", 0.7354, 0.481, 0.6649], ["Al", 0.1083, 0.2174, 0.8277], ["O", 0.6853, 0.831, 0.9653], ["O", 0.2643, 0.7396, 0.6756], ["Al", 0.2833, 0.0361, 0.8271], ["O", 0.5467, 0.3383, 0.6753], ["O", 0.9446, 0.1013, 0.8485], ["O", 0.6998, 0.0939, 0.802], ["O", 0.7378, 0.673, 0.8582], ["O", 0.1537, 0.8489, 0.9635], ["O", 0.5557, 0.4988, 0.743], ["O", 0.2796, 0.5089, 0.9094], ["Al", 0.3361, 0.6122, 0.6716], ["Al", 0.3173, 0.4966, 0.9473], ["O", 0.1975, 0.8728, 0.6308], ["Al", 0.6638, 0.1686, 0.9507], ["Al", 0.6331, 0.6941, 0.8302], ["O", 0.3669, 0.7791, 0.8195], ["O", 0.0415, 0.7853, 0.6764], ["O", 0.5437, 0.1501, 0.7694], ["O", 0.8171, 0.605, 0.9175]]}, "structure_after_r2scan": {"lattice_angstrom": [[9.228, 5.328, 0.0], [-9.228, 5.328, 0.0], [0.0, 0.0, 45.969]], "sites_fractional": [["Si", 0.0055, 0.5091, 0.5979], ["Si", 0.1718, 0.8356, 0.5955], ["Si", 0.0017, 0.9959, 0.5966], ["Si", 0.1619, 0.328, 0.5946], ["Si", 0.3345, 0.6595, 0.5978], ["Si", 0.3338, 0.1702, 0.5959], ["Si", 0.5015, 0.4989, 0.5946], ["Si", 0.6726, 0.8335, 0.596], ["Si", 0.4988, 0.9952, 0.5968], ["Si", 0.6726, 0.3343, 0.5955], ["Si", 0.8271, 0.6575, 0.5975], ["Si", 0.8379, 0.1665, 0.5957], ["C", 0.1729, 0.6693, 0.5829], ["C", 0.3373, 0.0036, 0.5828], ["C", 0.1654, 0.1632, 0.5819], ["C", 0.3322, 0.4941, 0.5824], ["C", 0.5011, 0.8307, 0.5838], ["C", 0.5038, 0.333, 0.5826], ["C", 0.667, 0.6649, 0.5817], ["C", 0.8382, 0.0008, 0.5825], ["C", 0.6663, 0.1632, 0.5831], ["C", 0.836, 0.4996, 0.5825], ["C", 0.9981, 0.8272, 0.5838], ["C", 0.0005, 0.3374, 0.5828], ["Si", 0.1678, 0.667, 0.5418], ["Si", 0.3346, 0.0009, 0.5415], ["Si", 0.166, 0.1657, 0.5411], ["Si", 0.3329, 0.499, 0.5414], ["Si", 0.4997, 0.8327, 0.5421], ["Si", 0.5007, 0.3332, 0.5413], ["Si", 0.6669, 0.6662, 0.5412], ["Si", 0.8346, 0.0002, 0.5415], ["Si", 0.6661, 0.1656, 0.5416], ["Si", 0.8341, 0.5003, 0.5415], ["Si", 0.9989, 0.8315, 0.5419], ["Si", 0.9999, 0.3346, 0.5416], ["C", 0.1667, 0.5, 0.5278], ["C", 0.3333, 0.8333, 0.5278], ["C", 0.1667, 1.0, 0.5278], ["C", 0.3333, 0.3333, 0.5278], ["C", 0.5, 0.6667, 0.5278], ["C", 0.5, 0.1667, 0.5278], ["C", 0.6667, 0.5, 0.5278], ["C", 0.8333, 0.8333, 0.5278], ["C", 0.6667, 1.0, 0.5278], ["C", 0.8333, 0.3333, 0.5278], ["C", 0.0, 0.6667, 0.5278], ["C", 0.0, 0.1667, 0.5278], ["Si", 0.1667, 0.5, 0.4866], ["Si", 0.3333, 0.8333, 0.4866], ["Si", 0.1667, 1.0, 0.4866], ["Si", 0.3333, 0.3333, 0.4866], ["Si", 0.5, 0.6667, 0.4866], ["Si", 0.5, 0.1667, 0.4866], ["Si", 0.6667, 0.5, 0.4866], ["Si", 0.8333, 0.8333, 0.4866], ["Si", 0.6667, 1.0, 0.4866], ["Si", 0.8333, 0.3333, 0.4866], ["Si", 0.0, 0.6667, 0.4866], ["Si", 0.0, 0.1667, 0.4866], ["C", 0.1667, 0.6667, 0.4729], ["C", 0.3333, 0.0, 0.4729], ["C", 0.1667, 0.1667, 0.4729], ["C", 0.3333, 0.5, 0.4729], ["C", 0.5, 0.8333, 0.4729], ["C", 0.5, 0.3333, 0.4729], ["C", 0.6667, 0.6667, 0.4729], ["C", 0.8333, 0.0, 0.4729], ["C", 0.6667, 0.1667, 0.4729], ["C", 0.8333, 0.5, 0.4729], ["C", 0.0, 0.8333, 0.4729], ["C", 0.0, 0.3333, 0.4729], ["Si", 0.1667, 0.6667, 0.4318], ["Si", 0.3333, 0.0, 0.4318], ["Si", 0.1667, 0.1667, 0.4318], ["Si", 0.3333, 0.5, 0.4318], ["Si", 0.5, 0.8333, 0.4318], ["Si", 0.5, 0.3333, 0.4318], ["Si", 0.6667, 0.6667, 0.4318], ["Si", 0.8333, 0.0, 0.4318], ["Si", 0.6667, 0.1667, 0.4318], ["Si", 0.8333, 0.5, 0.4318], ["Si", 0.0, 0.8333, 0.4318], ["Si", 0.0, 0.3333, 0.4318], ["C", 1.0, 0.5, 0.4182], ["C", 0.1667, 0.8333, 0.4182], ["C", 0.0, 0.0, 0.4182], ["C", 0.1667, 0.3333, 0.4182], ["C", 0.3333, 0.6667, 0.4182], ["C", 0.3333, 0.1667, 0.4182], ["C", 0.5, 0.5, 0.4182], ["C", 0.6667, 0.8333, 0.4182], ["C", 0.5, 1.0, 0.4182], ["C", 0.6667, 0.3333, 0.4182], ["C", 0.8333, 0.6667, 0.4182], ["C", 0.8333, 0.1667, 0.4182], ["Si", 1.0, 0.5, 0.3771], ["Si", 0.1667, 0.8333, 0.3771], ["Si", 0.0, 0.0, 0.3771], ["Si", 0.1667, 0.3333, 0.3771], ["Si", 0.3333, 0.6667, 0.3771], ["Si", 0.3333, 0.1667, 0.3771], ["Si", 0.5, 0.5, 0.3771], ["Si", 0.6667, 0.8333, 0.3771], ["Si", 0.5, 1.0, 0.3771], ["Si", 0.6667, 0.3333, 0.3771], ["Si", 0.8333, 0.6667, 0.3771], ["Si", 0.8333, 0.1667, 0.3771], ["C", 0.1667, 0.6667, 0.3633], ["C", 0.3333, 0.0, 0.3633], ["C", 0.1667, 0.1667, 0.3633], ["C", 0.3333, 0.5, 0.3633], ["C", 0.5, 0.8333, 0.3633], ["C", 0.5, 0.3333, 0.3633], ["C", 0.6667, 0.6667, 0.3633], ["C", 0.8333, 0.0, 0.3633], ["C", 0.6667, 0.1667, 0.3633], ["C", 0.8333, 0.5, 0.3633], ["C", 0.0, 0.8333, 0.3633], ["C", 0.0, 0.3333, 0.3633], ["H", 0.1667, 0.6667, 0.3401], ["H", 0.3333, 0.0, 0.3401], ["H", 0.1667, 0.1667, 0.3401], ["H", 0.3333, 0.5, 0.3401], ["H", 0.5, 0.8333, 0.3401], ["H", 0.5, 0.3333, 0.3401], ["H", 0.6667, 0.6667, 0.3401], ["H", 0.8333, 0.0, 0.3401], ["H", 0.6667, 0.1667, 0.3401], ["H", 0.8333, 0.5, 0.3401], ["H", 0.0, 0.8333, 0.3401], ["H", 0.0, 0.3333, 0.3401], ["Si", 0.998, 0.5072, 0.9999], ["Si", 0.1641, 0.8367, 0.9996], ["Si", 0.9986, 0.0038, 0.0009], ["Si", 0.1618, 0.3324, 0.9996], ["Si", 0.329, 0.6637, 0.999], ["Si", 0.3304, 0.1661, 0.0005], ["Si", 0.4925, 0.4972, 0.9984], ["Si", 0.6652, 0.832, 0.0007], ["Si", 0.4995, 0.9995, 0.9997], ["Si", 0.6662, 0.3338, 0.9999], ["Si", 0.8331, 0.671, 0.0008], ["Si", 0.832, 0.1672, 0.0007], ["C", 0.166, 0.6704, 0.0131], ["C", 0.3324, 0.0001, 0.0133], ["C", 0.1651, 0.169, 0.0139], ["C", 0.3283, 0.4979, 0.0137], ["C", 0.4971, 0.8313, 0.0128], ["C", 0.4983, 0.3336, 0.0126], ["C", 0.6623, 0.6637, 0.0133], ["C", 0.8316, 0.0012, 0.014], ["C", 0.6663, 0.1667, 0.0142], ["C", 0.8312, 0.5026, 0.0136], ["C", 0.9995, 0.8374, 0.0142], ["C", 0.9977, 0.3368, 0.0126], ["Si", 0.1667, 0.6675, 0.0544], ["Si", 0.3331, 0.9997, 0.0545], ["Si", 0.1667, 0.1674, 0.0549], ["Si", 0.3323, 0.4992, 0.0545], ["Si", 0.4992, 0.8326, 0.0543], ["Si", 0.4997, 0.3335, 0.0542], ["Si", 0.6653, 0.6653, 0.0545], ["Si", 0.8328, 0.0001, 0.055], ["Si", 0.6667, 0.1664, 0.0548], ["Si", 0.8328, 0.5004, 0.0547], ["Si", 0.0002, 0.8343, 0.0549], ["Si", 0.9998, 0.3344, 0.0545], ["C", 0.1667, 0.5, 0.0683], ["C", 0.3333, 0.8333, 0.0683], ["C", 0.1667, 1.0, 0.0683], ["C", 0.3333, 0.3333, 0.0683], ["C", 0.5, 0.6667, 0.0683], ["C", 0.5, 0.1667, 0.0683], ["C", 0.6667, 0.5, 0.0683], ["C", 0.8333, 0.8333, 0.0683], ["C", 0.6667, 1.0, 0.0683], ["C", 0.8333, 0.3333, 0.0683], ["C", 0.0, 0.6667, 0.0683], ["C", 0.0, 0.1667, 0.0683], ["Si", 0.1667, 0.5, 0.1095], ["Si", 0.3333, 0.8333, 0.1095], ["Si", 0.1667, 1.0, 0.1095], ["Si", 0.3333, 0.3333, 0.1095], ["Si", 0.5, 0.6667, 0.1095], ["Si", 0.5, 0.1667, 0.1095], ["Si", 0.6667, 0.5, 0.1095], ["Si", 0.8333, 0.8333, 0.1095], ["Si", 0.6667, 1.0, 0.1095], ["Si", 0.8333, 0.3333, 0.1095], ["Si", 0.0, 0.6667, 0.1095], ["Si", 0.0, 0.1667, 0.1095], ["C", 0.1667, 0.6667, 0.1233], ["C", 0.3333, 0.0, 0.1233], ["C", 0.1667, 0.1667, 0.1233], ["C", 0.3333, 0.5, 0.1233], ["C", 0.5, 0.8333, 0.1233], ["C", 0.5, 0.3333, 0.1233], ["C", 0.6667, 0.6667, 0.1233], ["C", 0.8333, 0.0, 0.1233], ["C", 0.6667, 0.1667, 0.1233], ["C", 0.8333, 0.5, 0.1233], ["C", 0.0, 0.8333, 0.1233], ["C", 0.0, 0.3333, 0.1233], ["Si", 0.1667, 0.6667, 0.1643], ["Si", 0.3333, 0.0, 0.1643], ["Si", 0.1667, 0.1667, 0.1643], ["Si", 0.3333, 0.5, 0.1643], ["Si", 0.5, 0.8333, 0.1643], ["Si", 0.5, 0.3333, 0.1643], ["Si", 0.6667, 0.6667, 0.1643], ["Si", 0.8333, 0.0, 0.1643], ["Si", 0.6667, 0.1667, 0.1643], ["Si", 0.8333, 0.5, 0.1643], ["Si", 0.0, 0.8333, 0.1643], ["Si", 0.0, 0.3333, 0.1643], ["C", 1.0, 0.5, 0.1779], ["C", 0.1667, 0.8333, 0.1779], ["C", 0.0, 0.0, 0.1779], ["C", 0.1667, 0.3333, 0.1779], ["C", 0.3333, 0.6667, 0.1779], ["C", 0.3333, 0.1667, 0.1779], ["C", 0.5, 0.5, 0.1779], ["C", 0.6667, 0.8333, 0.1779], ["C", 0.5, 1.0, 0.1779], ["C", 0.6667, 0.3333, 0.1779], ["C", 0.8333, 0.6667, 0.1779], ["C", 0.8333, 0.1667, 0.1779], ["Si", 1.0, 0.5, 0.2191], ["Si", 0.1667, 0.8333, 0.2191], ["Si", 0.0, 0.0, 0.2191], ["Si", 0.1667, 0.3333, 0.2191], ["Si", 0.3333, 0.6667, 0.2191], ["Si", 0.3333, 0.1667, 0.2191], ["Si", 0.5, 0.5, 0.2191], ["Si", 0.6667, 0.8333, 0.2191], ["Si", 0.5, 1.0, 0.2191], ["Si", 0.6667, 0.3333, 0.2191], ["Si", 0.8333, 0.6667, 0.2191], ["Si", 0.8333, 0.1667, 0.2191], ["C", 0.1667, 0.6667, 0.2328], ["C", 0.3333, 0.0, 0.2328], ["C", 0.1667, 0.1667, 0.2328], ["C", 0.3333, 0.5, 0.2328], ["C", 0.5, 0.8333, 0.2328], ["C", 0.5, 0.3333, 0.2328], ["C", 0.6667, 0.6667, 0.2328], ["C", 0.8333, 0.0, 0.2328], ["C", 0.6667, 0.1667, 0.2328], ["C", 0.8333, 0.5, 0.2328], ["C", 0.0, 0.8333, 0.2328], ["C", 0.0, 0.3333, 0.2328], ["H", 0.1667, 0.6667, 0.2561], ["H", 0.3333, 0.0, 0.2561], ["H", 0.1667, 0.1667, 0.2561], ["H", 0.3333, 0.5, 0.2561], ["H", 0.5, 0.8333, 0.2561], ["H", 0.5, 0.3333, 0.2561], ["H", 0.6667, 0.6667, 0.2561], ["H", 0.8333, 0.0, 0.2561], ["H", 0.6667, 0.1667, 0.2561], ["H", 0.8333, 0.5, 0.2561], ["H", 0.0, 0.8333, 0.2561], ["H", 0.0, 0.3333, 0.2561], ["O", 0.1982, 0.119, 0.8212], ["Nb", 0.9935, 0.6565, 0.9344], ["O", 0.9282, 0.2131, 0.6897], ["O", 0.2315, 0.6232, 0.8633], ["Al", 0.3418, 0.4509, 0.877], ["Nb", 0.6225, 0.2218, 0.8078], ["O", 0.3344, 0.037, 0.6756], ["O", 0.4619, 0.5954, 0.8543], ["O", 0.654, 0.298, 0.7253], ["O", 0.013, 0.5408, 0.6323], ["O", 0.4646, 0.8752, 0.8815], ["Al", 0.5839, 0.5271, 0.7812], ["O", 0.2305, 0.905, 0.796], ["Al", 0.1982, 0.1378, 0.7242], ["Al", 0.6265, 0.0256, 0.7653], ["O", 0.4728, 0.9506, 0.7039], ["O", 0.6872, 0.3295, 0.6318], ["O", 0.6431, 0.6869, 0.912], ["O", 0.0176, 0.6385, 0.828], ["O", 0.1215, 0.1417, 0.9151], ["Al", 0.1924, 0.7224, 0.8369], ["O", 0.3088, 0.1488, 0.9649], ["O", 0.3144, 0.0291, 0.9103], ["O", 0.3349, 0.637, 0.6321], ["O", 0.5254, 0.6891, 0.6734], ["Al", 0.4161, 0.342, 0.654], ["O", 0.1861, 0.7384, 0.9126], ["Nb", 0.6613, 0.5347, 0.8891], ["Al", 0.0593, 0.5997, 0.669], ["Al", 0.5243, 0.2889, 0.7507], ["Al", 0.4046, 0.7045, 0.788], ["O", 0.0166, 0.9876, 0.6326], ["O", 0.7557, 0.1166, 0.7384], ["O", 0.9807, 0.4922, 0.9049], ["O", 0.3855, 0.6344, 0.7168], ["O", 0.8329, 0.1669, 0.9636], ["O", 0.3156, 0.6393, 0.9641], ["Al", 0.5004, 0.1698, 0.6976], ["Al", 0.4508, 0.7589, 0.8543], ["Al", 0.3174, 0.8913, 0.8899], ["O", 0.8476, 0.987, 0.9192], ["O", 0.0007, 0.0213, 0.9648], ["O", 0.3812, 0.182, 0.7262], ["Al", 0.7612, 0.0389, 0.8365], ["Nb", 0.1833, 0.0219, 0.9361], ["Al", 0.6521, 0.6744, 0.6501], ["O", 0.9729, 0.3934, 0.7414], ["O", 0.4706, 0.1411, 0.8332], ["O", 0.5165, 0.0117, 0.9647], ["O", 0.6445, 0.851, 0.8385], ["O", 0.6651, 0.1754, 0.6816], ["O", 0.1786, 0.2804, 0.7394], ["O", 0.2208, 0.7757, 0.7382], ["O", 0.6751, 0.1839, 0.9137], ["Nb", 0.816, 0.2744, 0.7136], ["Nb", 0.5695, 0.6296, 0.7129], ["O", 0.1808, 0.3065, 0.8617], ["O", 0.8307, 0.1653, 0.6311], ["Al", 0.6823, 0.1669, 0.6449], ["O", 0.0004, 0.845, 0.9217], ["O", 0.5325, 0.3423, 0.7879], ["O", 0.5108, 0.0036, 0.6347], ["O", 0.2473, 0.5579, 0.7732], ["Nb", 0.1039, 0.2846, 0.67], ["Nb", 0.123, 0.8346, 0.762], ["O", 0.7607, 0.1871, 0.8538], ["Al", 0.3923, 0.9091, 0.6683], ["Nb", 0.7929, 0.8104, 0.9354], ["Nb", 0.1112, 0.3743, 0.763], ["Al", 0.3872, 0.7973, 0.7262], ["O", 0.0993, 0.9764, 0.7433], ["O", 0.3271, 0.1889, 0.6313], ["O", 0.5095, 0.6257, 0.7969], ["O", 0.7882, 0.3972, 0.807], ["O", 0.6746, 0.3207, 0.9651], ["O", 0.6876, 0.785, 0.7308], ["Al", 0.8774, 0.5891, 0.8053], ["Nb", 0.8111, 0.3001, 0.8881], ["O", 0.4865, 0.8448, 0.7614], ["O", 0.7313, 0.6251, 0.8051], ["O", 0.8786, 0.4711, 0.6841], ["O", 0.7904, 0.6272, 0.6331], ["O", 0.1508, 0.3277, 0.9625], ["O", 0.3188, 0.4022, 0.6758], ["Al", 0.9767, 0.1561, 0.9403], ["O", 0.1358, 0.3023, 0.6302], ["O", 0.9976, 0.5352, 0.9642], ["O", 0.4643, 0.3999, 0.8904], ["O", 0.4645, 0.4869, 0.9634], ["O", 0.8504, 0.6933, 0.9653], ["O", 0.6961, 0.6062, 0.6827], ["O", 0.5109, 0.4987, 0.6311], ["O", 0.1366, 0.1204, 0.6869], ["Al", 0.1689, 0.575, 0.8983], ["O", 0.959, 0.247, 0.9053], ["O", 0.9509, 0.6715, 0.771], ["O", 0.1339, 0.4718, 0.6776], ["O", 0.237, 0.89, 0.8553], ["O", 0.6929, 0.8282, 0.6303], ["O", 0.0592, 0.2758, 0.7984], ["Al", 0.0353, 0.1677, 0.8836], ["O", 0.7262, 0.4047, 0.8744], ["Nb", 0.1348, 0.9558, 0.6601], ["Al", 0.7338, 0.4738, 0.6646], ["Al", 0.1057, 0.2036, 0.8283], ["O", 0.6823, 0.8291, 0.9654], ["O", 0.2605, 0.7293, 0.6757], ["Al", 0.2811, 0.022, 0.8273], ["O", 0.5436, 0.3313, 0.6756], ["O", 0.9418, 0.0868, 0.8492], ["O", 0.6994, 0.0765, 0.8017], ["O", 0.7357, 0.658, 0.8588], ["O", 0.1516, 0.8447, 0.9634], ["O", 0.5519, 0.4828, 0.7436], ["O", 0.2778, 0.499, 0.91], ["Al", 0.3316, 0.6014, 0.671], ["Al", 0.3154, 0.4907, 0.9479], ["O", 0.196, 0.8671, 0.6306], ["Al", 0.6648, 0.1647, 0.951], ["Al", 0.6303, 0.6783, 0.8307], ["O", 0.3634, 0.7636, 0.82], ["O", 0.0394, 0.7795, 0.6765], ["O", 0.545, 0.1359, 0.77], ["O", 0.8081, 0.5771, 0.9185]]}, "definitions": "The barrier for holes is the channel's valence edge less the insulator's, and that for electrons is the insulator's conduction edge less the channel's. By our own rule, the glass's valence edge passes over one filled level for every 20 anions, which in oxides usually puts it 0.2 to 0.7 eV under the highest, and with nitrogen can put it further. Its conduction edge passes over up to as many empty levels that are spread over fewer than ten atoms.", "run_times": ["r²SCAN and HSE06 on the channel's crystal (8 atoms): 8 s on 16 vCPUs (Intel Xeon).", "melt, quench and vibrations of the glass with PET-MAD, 6 runs (112 atoms): 2,189 to 4,916 s each on 4 vCPUs (AMD EPYC).", "r²SCAN relaxation of the glass in the DFT code, 6 runs (112 atoms): 214 to 673 s each on 16 vCPUs (AMD EPYC, Intel Xeon).", "levels of the glass in the DFT code, once with HSE06 and twice with dielectric-dependent PBE0, 6 runs (112 atoms): 176 to 560 s each on 16 vCPUs (AMD EPYC, Intel Xeon).", "melt and quench of the insulator on the channel with PET-MAD, 10 runs (292 atoms): 1,236 to 1,705 s each on 16 vCPUs (AMD EPYC, Intel Xeon).", "r²SCAN relaxation of the stack in the DFT code, 10 runs (388 atoms): 157 to 416 s each on 16 vCPUs (AMD EPYC, Intel Xeon)."]}